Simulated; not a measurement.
{"formula": "C12H11ClO", "space_group": "Cc", "property": "spin–orbit splittings at the band edges", "method": {"name": "r²SCAN with spin–orbit coupling", "program": "dft", "known_error": "In our tests on 11 semiconductors with no atom heavier than tellurium, r²SCAN's split-off energies were typically 5% under the measured ones (in Carrier and Wei, arXiv:cond-mat/0403409), while its gaps are usually too narrow, and its spin splittings have had only one test against measurement (Sakano et al., arXiv:1205.3005)."}, "notes": ["The bands, and so the gap, were made self-consistent with spin–orbit coupling, with no atom moved.", "The remaining notes are on the crystal's structure and ground state.", "In a crystal of molecules, the gap in r²SCAN+rVV10 was typically 35 to 45% narrower than by G₀W₀ in our tests."], "values": {"r²SCAN_gap_without_the_coupling_eV": 2.25, "r²SCAN_gap_with_the_coupling_eV": 2.25, "valence_top_at": "Γ", "conduction_bottom_at": "Γ", "valence_spin_splitting_meV": 0, "valence_spin_splitting_coefficient_α_eV_Å": "under 0.05", "conduction_spin_splitting_meV": 0, "conduction_spin_splitting_coefficient_α_eV_Å": "under 0.05"}, "structure": {"cell": {"a": 8.35, "b": 19.537, "c": 6.789, "beta": 123.1}, "sites": [["C", "4a", 0, 0.0045, 0], ["C", "4a", 0.0013, 0.0751, 0.0009], ["C", "4a", 0.0541, 0.1136, 0.5341], ["C", "4a", 0.1495, 0.1784, 0.6001], ["C", "4a", 0.1589, 0.0465, 0.5987], ["C", "4a", 0.1527, 0.4944, 0.2827], ["C", "4a", 0.1584, 0.4234, 0.286], ["C", "4a", 0.205, 0.3451, 0.8142], ["C", "4a", 0.3241, 0.4697, 0.8892], ["C", "4a", 0.331, 0.3871, 0.3935], ["C", "4a", 0.3313, 0.3106, 0.3939], ["C", "4a", 0.3602, 0.3967, 0.9113], ["H", "4a", 0.0178, 0.4784, 0.701], ["H", "4a", 0.0564, 0.2242, 0.5338], ["H", "4a", 0.0272, 0.3939, 0.2078], ["H", "4a", 0.104, 0.3531, 0.6251], ["H", "4a", 0.1234, 0.3513, 0.8959], ["H", "4a", 0.2431, 0.0417, 0.5198], ["H", "4a", 0.1855, 0.2909, 0.2933], ["H", "4a", 0.2611, 0.0414, 0.7889], ["H", "4a", 0.2591, 0.293, 0.8429], ["H", "4a", 0.4091, 0.2903, 0.3191], ["H", "4a", 0.4018, 0.2901, 0.5725], ["O", "4a", 0.3245, 0.1852, 0.7237], ["Cl", "4a", 0.2198, 0.118, 0.1399]], "relaxed_in": "r²SCAN+rVV10", "starting_structure": "a measured one from the Crystallography Open Database"}, "ground_state": {"method": "r²SCAN+rVV10", "program": "dft", "energy_above_hull_meV_per_atom": 169, "magnetic_order": "none"}, "notes_on_the_results": {"notes": ["Without the coupling, neither edge is a threefold level that lies clear of the other bands, so no split-off energy is given.", "Spins at the valence edge: the band's two branches lie within 1 meV of each other. Near Γ they have no splitting that is linear in k, or one with a coefficient under 0.05 eV Å.", "Spins at the conduction edge: the band's two branches lie within 1 meV of each other. Near Γ they have no splitting that is linear in k, or one with a coefficient under 0.05 eV Å.", "The remaining notes are on the crystal's structure and ground state.", "Its volume ends 8% smaller than in the measured structure from which it began. The calculation leaves out thermal and zero-point expansion."]}, "run_times": {"this_property": ["r²SCAN single point (50 atoms, 20 k-points): 17 s on 4 vCPUs (AMD EPYC).", "r²SCAN single point (50 atoms, 96 k-points): 21 s on 16 vCPUs (AMD EPYC).", "r²SCAN single point with band energies, 2 runs (50 atoms, 20 k-points): 8 s (bands at 5 k-points) and 28 s (bands at 80 k-points) on 16 vCPUs (AMD EPYC).", "r²SCAN+SOC single point with band energies (50 atoms, 20 k-points, with a search for the band edges over many further k-points): 69 s on 16 vCPUs (AMD EPYC).", "Together these used 35 vCPU-minutes."]}}